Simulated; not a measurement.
{"formula": "LaMg6Zn2", "space_group": "P4/mmm", "property": "relaxed structure and formation energy", "method": {"name": "r²SCAN", "program": "dft", "known_error": "On alloys and other crystals with few anions or none in our tests, it missed measured formation enthalpies by 0.05 eV per atom and volumes by 1.5% on average. Its competing phases and elements may have used any of our builds. Put on one zero, their energies agreed within 0.13 meV per atom in nine of ten, but about one magnetic run in fifty ended in another state."}, "notes": ["A learned potential took the relaxation's first steps, and DFT finished it. No distortion of lower symmetry was looked for, except any that an order of spins or orbitals brings, so the crystal may be unstable against one.", "The hull is built from a list of measured and predicted phases of these elements, in the same method. Most of those were relaxed by a learned potential and then loosely by DFT, which in a few left the potential's cell as it was.", "The states at the Fermi level are averaged over about 0.1 eV.", "A label such as Mg1 counts that element's sites, in the structure's order.", "The formation energy is relative to double hcp La, hcp Mg and hcp Zn.", "Our list of phases has no other structure of this formula, so none was compared."], "values": {"formation_energy_eV_per_atom": -0.162, "energy_above_hull_meV_per_atom": 4, "cohesive_energy_eV_per_atom": 2.07, "band_gap_eV": 0.0, "states_at_fermi_level_per_eV_per_atom": 0.45, "unenhanced_sommerfeld_coefficient_mJ_per_K2_per_mol_of_atoms": 1.07, "density_g_per_cm3": 3.38, "volume_Å3_per_atom": 22.65, "magnetic_order": "none", "dimensions_of_bonding": 3, "is_polar": false, "nearest_neighbours_Å": {"Zn–Zn": 2.42, "Mg–Zn": 2.75, "Mg–Mg": 3.14, "La–Zn": 3.43}, "neighbours": {"La": "8 Zn at 3.43 Å and 8 Mg at 3.58 Å", "Mg1": "12 Mg (8 at 3.14 and 4 at 3.21 Å) [cuboctahedron]", "Mg2": "12 Mg (8 at 3.14 and 4 at 3.21 Å) [cuboctahedron]", "Mg3": "2 Zn at 2.75 Å (111° apart), 8 Mg (4 at 3.14 and 4 at 3.21 Å) and 2 La at 3.58 Å [cuboctahedron]", "Zn": "1 Zn at 2.42 Å, 4 Mg at 2.75 Å and 4 La at 3.43 Å"}, "lowest_mixture_of_other_formulas": [{"formula": "LaMg8Zn4", "space_group": "I4/mmm", "share_of_atoms": 0.498, "formation_energy_eV_per_atom": -0.171, "structure_is_from": "Alexandria"}, {"formula": "La2Mg17", "space_group": "P6_3/mmc", "share_of_atoms": 0.364, "formation_energy_eV_per_atom": -0.093, "structure_is_from": "the Materials Project"}, {"formula": "LaMgZn2", "space_group": "Fm-3m", "share_of_atoms": 0.138, "formation_energy_eV_per_atom": -0.341, "structure_is_from": "the Materials Project"}], "energy_above_that_mixture_meV_per_atom": 4}, "structure": {"cell": {"a": 4.543, "c": 9.876}, "sites": [["La", "1a", 0, 0, 0], ["Mg", "1b", 0, 0, 0.5], ["Mg", "1d", 0.5, 0.5, 0.5], ["Mg", "4i", 0, 0.5, 0.2799], ["Zn", "2h", 0.5, 0.5, 0.1226]], "relaxed_in": "r²SCAN", "before_relaxation": {"source": "a calculated one from the Alexandria database", "space_group": "P4/mmm", "cell": {"a": 4.412, "c": 10.616}, "sites": [["La", "1a", 0, 0, 0], ["Mg", "1b", 0, 0, 0.5], ["Mg", "1d", 0.5, 0.5, 0.5], ["Mg", "4i", 0, 0.5, 0.2797], ["Zn", "2h", 0.5, 0.5, 0.1176]]}}, "notes_on_the_results": {"notes": ["No lower state came from starting with parallel or opposed spins."]}, "run_times": {"relaxation_and_ground_state": ["The learned potential PET-MAD, first guess at the structure, which DFT may not use (9 atoms): 11 s on 4 vCPUs (Intel Xeon).", "r²SCAN single point (9 atoms, 64 k-points, spin-polarised): 12 s on 4 vCPUs (AMD EPYC).", "r²SCAN relaxation (9 atoms, 196 k-points, 6 steps): 20 s on 4 vCPUs (AMD EPYC).", "r²SCAN relaxation (9 atoms, 432 k-points, 6 steps): 13 s on 16 vCPUs (AMD EPYC).", "r²SCAN single point, 8 runs (9 atoms): from 8 s (192 k-points, light settings) to 13 s (432 k-points) on 4 vCPUs (AMD EPYC), summing to 83 s.", "r²SCAN single point, 3 runs (18 atoms, spin-polarised, light settings): from 9 s (100 k-points) to 12 s (128 k-points) on 16 vCPUs (AMD EPYC), summing to 30 s.", "r²SCAN single point with band energies (9 atoms, 216 k-points, bands at 121 k-points): 9 s on 16 vCPUs (AMD EPYC).", "Together these used 22 vCPU-minutes."]}}